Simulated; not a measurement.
{"formula": "SrCa2Al2Ge2", "space_group": "Immm", "property": "electric field gradients and quadrupole couplings", "method": {"name": "r²SCAN", "program": "dft", "known_error": "In our tests on 74 crystals, 83 quadrupole couplings of various elements lay typically 10% from the measured ones, and within 25% four times in five, though small ones can be far off."}, "notes": ["The gradients are for atoms at rest. Vzz is the tensor's principal value of largest size. A coupling is the size of eQVzz/h, for the isotope's tabulated quadrupole moment Q (Stone, IAEA, INDC(NDS)-0833, 2021)."], "caution": "Some of these results are doubtful; see the notes after them.", "values": {"sites": {"Sr": {"Vzz_1e21_V_per_m2": -4.54, "asymmetry": 0.21, "isotope": "87Sr", "quadrupole_coupling_size_MHz": 33.5, "highest_NQR_line_MHz": 5.56}, "Ca": {"Vzz_1e21_V_per_m2": -0.65, "asymmetry": 0.18, "isotope": "43Ca", "quadrupole_coupling_size_MHz": 0.637, "highest_NQR_line_MHz": 0.136}, "Al": {"Vzz_1e21_V_per_m2": -0.98, "asymmetry": 0.47, "Vzz_axis": "along c (towards a neighbouring Al)", "isotope": "27Al", "quadrupole_coupling_size_MHz": 3.46, "highest_NQR_line_MHz": 0.999}, "Ge": {"Vzz_1e21_V_per_m2": 0.79, "asymmetry": 0.03, "isotope": "73Ge", "quadrupole_coupling_size_MHz": 3.74, "highest_NQR_line_MHz": 0.623}}}, "structure": {"cell": {"a": 4.166, "b": 4.685, "c": 18.563}, "sites": [["Sr", "2a", 0, 0, 0], ["Ca", "4j", 0.5, 0, 0.1865], ["Al", "4i", 0, 0, 0.4304], ["Ge", "4j", 0.5, 0, 0.3534]], "relaxed_in": "r²SCAN", "starting_structure": "a calculated one from the Open Quantum Materials Database"}, "ground_state": {"method": "r²SCAN", "program": "dft", "energy_above_hull_meV_per_atom": 0, "magnetic_order": "none"}, "notes_on_the_results": {"notes": ["By Löwdin's projections, Al's p orbital along the axis of Vzz holds 0.76 electrons, and the two across it 0.76 each on average. These counts move charge from anions to cations, so they compare only between sites with like neighbours, and to about 0.03 electron. In our tests an imbalance of under 0.2 electron followed the gradient poorly.", "At Sr, Ca and Ge, a coarser mesh of k-points may change the gradient by up to a quarter, or by 0.04 × 10²¹ V/m² where it is small."]}, "run_times": {"this_property": ["r²SCAN single point with electric field gradients, 2 runs (7 atoms): 13 s (1,125 k-points) and 15 s (2,352 k-points) on 16 vCPUs (AMD EPYC).", "r²SCAN single point (7 atoms, 512 k-points): 31 s on 4 vCPUs (AMD EPYC).", "Together these used 9.5 vCPU-minutes."]}}